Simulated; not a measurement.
{"formula": "La2AgO4", "space_group": "I4/mmm", "property": "plasma frequency and Fermi velocity", "method": {"name": "r²SCAN", "program": "The DFT code and BoltzTraP2 26.3.1", "known_error": "In our tests on 28 metals, its plasma frequencies missed the measured ones by 13% in the median and were mostly too high, most of all in the magnets Fe and FeSn, at 1.7 and 2.6 times the measured."}, "notes": ["BoltzTraP2 interpolated the bands from 525 irreducible k-points. The sums over the Fermi surface are at 300 K, without spin–orbit coupling. The plasma frequency is Drude's, unscreened. All electrons are taken to have one mean free path λ, which isn't calculated. Correlations that make electrons heavier are left out."], "caution": "Some of these results are doubtful; see the notes after them.", "values": {"plasma_frequency_eV": 3.39, "rms_fermi_velocity_1e5_m_per_s": 9.25, "resistivity_times_mean_free_path_1e-16_ohm_m2": 39.5, "lowest_plasma_frequency_eV": 0.05, "highest_plasma_frequency_eV": 4.15, "resistivity_times_mean_free_path_along_best_axis_1e-16_ohm_m2": 26.3, "resistivity_times_mean_free_path_along_worst_axis_1e-16_ohm_m2": null}, "structure": {"cell": {"a": 4.155, "c": 12.364}, "sites": [["Ag", "2a", 0, 0, 0], ["La", "4e", 0, 0, 0.349], ["O", "4c", 0, 0.5, 0], ["O", "4d", 0, 0.5, 0.25]], "relaxed_in": "r²SCAN", "starting_structure": "a calculated one from the Alexandria database"}, "ground_state": {"method": "r²SCAN", "program": "dft", "energy_above_hull_meV_per_atom": 0, "magnetic_order": "none"}, "notes_on_the_results": {"notes": ["The plasma frequency is 4.15 eV in the ab plane and 0.05 along c, with a root mean square of 3.39. On their own k-mesh, these sums have 0.078 states per eV and atom at the Fermi level.", "The resistivity times λ is 26.3 × 10⁻¹⁶ Ω m² in the ab plane and over 100000 along c, with a harmonic mean of 39.5. A product of over 999 isn't given as a value, since it is only rough, and the k-mesh's noise can make it far too low.", "A plasma frequency under 0.2 eV may be mostly the k-mesh's noise.", "The remaining notes are on the crystal's structure and ground state.", "By the formula's charges, there are holes on its Ag or its anions, which r²SCAN may spread too far. So the real crystal may have moments or a gap, as most other salts with such holes do in our calculations."]}, "run_times": {"this_property": ["r²SCAN single point with band energies, 2 runs (7 atoms, 400 k-points): 11 s (bands at 87 k-points) and 14 s (bands at 180 k-points) on 4 vCPUs (AMD EPYC).", "r²SCAN single point with band energies, 3 runs (7 atoms, 400 k-points): from 9 s (bands at 525 k-points) to 12 s (bands at 320 k-points) on 16 vCPUs (AMD EPYC), summing to 33 s.", "BoltzTraP2, band interpolation and Boltzmann transport, 3 runs (7 atoms, 1 band): from 3 s (87 irreducible k-points) to 4 s (525 irreducible k-points) on 4 vCPUs (Intel Xeon), summing to 10 s.", "Together these used 11 vCPU-minutes."]}}